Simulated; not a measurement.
{"formula": "AgGa3Al", "space_group": "Pmma", "property": "optical response and colour of a metal", "method": {"name": "r²SCAN", "program": "dft", "known_error": "In our tests on 21 metals, its reflectance near 633 nm missed the measured one by 4 percentage points in the median, but by 19 to 28 in copper, TiN and AuAl₂, and in an earlier test by 38 in VN."}, "notes": ["The spectrum is that of independent particles, without local fields or spin–orbit coupling. The free electrons' damping isn't calculated, but taken as 0.1 eV. The transitions between bands are smeared by 0.1 eV, and their lifetimes, which would smooth peaks and dips, are left out.", "A reflectance is a flat surface's at normal incidence, and the colour is that of its mirror reflection in daylight. They and ε are means over polarisations. The film is free-standing and has that mean ε, and the sunlight is AM1.5G. The sphere is far smaller than the wavelength, and a value for a range is a mean over photon energy.", "r²SCAN puts the filled d bands of Ag too high, so any transitions from them begin too low, in a true metal by some tenths of an eV.", "The lowest plasmon is taken as the first energy at which ε₁ rises through zero with an ε₂ under 2, or under 5 if that zero is sharp. The strongest peak of energy loss can lie far higher. Over 8 eV ε₁ often grazes zero, so the plasmon can be many eV wide, and another zero could have counted. Its energy hasn't been tested against measurement."], "structure": {"cell": {"a": 10.498, "b": 2.852, "c": 6.013}, "sites": [["Ag", "2a", 0, 0, 0], ["Ga", "2f", 0.25, 0.5, 0.0094], ["Ga", "4j", 0.0959, 0.5, 0.6491], ["Al", "2e", 0.25, 0, 0.3808]], "relaxed_in": "r²SCAN", "starting_structure": "a calculated one from the Alexandria database"}, "values": {"unscreened_plasma_energy_of_free_electrons_eV": 6.42, "least_unscreened_plasma_energy_over_polarisations_eV": 5.51, "polarisation_of_plasmon_and_onset": "along b", "lowest_plasmon_eV": 13.35, "interband_onset_eV": null, "reflectance_percent": {"450 nm": 80, "550 nm": 79, "633 nm": 80, "650 nm": 80}, "permittivity_at_633_nm": {"ε1": -29, "ε2": 31}, "interband_ε2": {"0.5 eV": 178, "0.75 eV": 102, "1 eV": 78, "1.25 eV": 58, "1.5 eV": 47, "2 eV": 29, "3 eV": 11, "5 eV": 3.3}, "plasmonic_quality_−ε1/ε2_at_633_nm": 0.93, "colour_CIELAB": {"L*": 91, "a*": 1, "b*": 0, "C*": 1}, "sunlight_absorbed_by_an_opaque_piece_percent": 20, "daylight_through_a_10_nm_film_percent": 11, "width_of_hyperbolic_range_eV": 0.0, "absorption_of_a_small_sphere_in_water_um2_per_um3": {"400 to 700 nm": 6.6, "700 to 1350 nm": 1.8}, "mean_interband_ε2_from_800_to_2500_nm": 86}, "ground_state": {"method": "r²SCAN", "program": "dft", "energy_above_hull_meV_per_atom": 102, "magnetic_order": "none"}, "notes_on_the_results": {"notes": ["The free electrons' plasma energy is 6.42 eV (6.1 along a, 7.4 along b and 5.5 along c). The plasmon is given for light polarised along b, where the crystal conducts best. With the transitions between bands, the lowest plasmon lies at 13.35 eV, where that polarisation's ε₁ rises through zero and ε₂, with the free electrons' part, is 0.41.", "For light polarised along b, the ε₂ of the transitions between bands is already over 1 at 0.3 eV, the lowest energy that is looked at, so no onset is given. A clear window, in which it stays under 1 just above the plasmon, is looked for only where the plasmon lies under 5 eV.", "At 633 nm, by axis, ε is −30 + 27i along a, −36 + 19i along b and −20 + 46i along c. Depending on the polarisation, it reflects 80% along a, 86% along b and 74% along c, a contrast of 12 points.", "The absorption of a small sphere of it in water has no strong, clear peak between 0.5 and 5 eV, but rises to 90 μm² per μm³ by 5 eV. The sphere's plasmon needs ε₁ near −3.5 and a small ε₂.", "From 0.96 eV to 1.13 eV, ε₁ is negative for one polarisation and positive for another. But to count as hyperbolic it has to be larger in size than ε₂ in both, and no such range is 0.05 eV wide. Within that stretch it comes nearest at 1.04 eV, where ε is −32 + 87i along a, −120 + 86i along b and 16 + 66i along c."]}, "run_times": {"this_property": ["r²SCAN single point with independent-particle optics (10 atoms, 330 k-points, 165-point k-mesh for the optics, 117 bands, k·p interpolation between the k-points): 2.7 min on 4 vCPUs (Intel Xeon)."]}}